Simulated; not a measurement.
{"reaction": "[Ce(H₂O)₈]³⁺ + C₂H₃O₂⁻ ⇌ [Ce(C₂H₃O₂)(H₂O)₇]²⁺ + H₂O", "what": "Binding of C₂H₃O₂⁻, to give Ce(III) with 1 × acetate, at a net charge of +2", "ligand": {"name": "acetate", "as_a_neutral_molecule": "C₂H₄O₂", "SMILES_without_its_movable_protons,_and_with_its_donors_numbered": "[O-:1]C(C)=[O:2]"}, "about": "An equilibrium in water at 25 °C and infinite dilution, of the sort that decides what wet etches, cleans and polishes dissolve and keep in solution. A complex here has one central atom, and is given in its lowest form found, with whatever number of bound waters that has. Ions and ligands are crossed to fill series, so many of these species would really precipitate, polymerise or react further, or form too slowly to be seen, and none of that is considered.", "series": ["Binding of C₂H₃O₂⁻, to give M(III) with 1 × acetate, at a net charge of +2", "Binding of L, with a charge of −1, to give Ce(III) with 1 × L, at a net charge of +2", "Binding of C₂H₃O₂⁻, to give Ce(III) with n × acetate, at a net charge of +3 − n"], "method": {"solvent": "There are two models of the water, both inside a continuum. The fuller one gives each solute 12 explicit outer waters, beyond any that are bound to its centre. The other has no outer waters. The continuum has no hydrogen bonds, and hydrates small or highly charged ions too weakly, so without outer waters a reaction that neutralises charge is often too favourable by many powers of ten.", "structures": "The learned potential OrbMol-v2, with a cheap continuum and corrections from DFT, searched the number of bound waters, the donors, the protons' places, the shape and the conformation. The lowest forms were then relaxed in B3LYP-D4 by PySCF, in C-PCM water with SMD's radii, with def2-SVP on H to F, def2-TZVP on heavier atoms (less the main groups' f functions), and diffuse functions on N, chalcogens and halogens. They were ranked by their free energy in ωB97M-V, the main method, less 8 kJ/mol for each bound water, which is our estimate of its gain from outer waters. The lowest was given outer waters, as were any close second and any likely form with one or two more bound waters, which may last only among outer ones. The lowest of those was then taken, by that method and the potential's vibrations, or by DFT's own where those were in doubt. It's used in every method. The model with no outer waters uses the form from which that cluster was begun, which needn't be its own lowest. Except under its clusters, a species is described below as it is with no outer waters.", "outer_waters": "The learned potential searched about 250 arrangements of the outer waters on that form, and B3LYP-D4 relaxed the whole of the likeliest cluster in which the solute keeps its protons and ligands. Its vibrations are from one-sided differences of DFT's forces, less the potential's estimate of their anharmonic error. A solute X has the chemical potential of X(H₂O)₁₂, less that of (H₂O)₁₂ at a twelfth of the liquid's concentration. One minimum so stands for the liquid's many arrangements. Bound waters may come off as it relaxes, which leaves more than 12 outer ones, and those further ones are subtracted at water's own chemical potential. The solute's conformation isn't searched again among the waters, so it may keep an inner hydrogen bond that they would really open. A free ligand, or an ion with only water's ligands, usually has the mean of two or three independent searches. Any CCSD(T) value with outer waters is ωB97M-V's, plus what CCSD(T) changes in the reaction without them, in which each proton is for this counted as H₃O⁺ less H₂O. There is none if a species has another form among the waters.", "free_energies": "All methods share the terms for nuclear motion: a rigid rotor with B3LYP-D4's unscaled harmonic vibrations, from differences of its forces, with Grimme's free-rotor entropy for modes under about 100 cm⁻¹. Small imaginary wavenumbers, which waters' nearly free turns often give, count as real. The terms include the spin's multiplicity and the symmetry number, which for a complex and its clusters is that of its donors on the nearest ideal polyhedron, halved if it's chiral and its ligand isn't. A linear complex has the whole molecule's, if that is larger. Other forms, conformers and orbital degeneracy aren't counted. Solutes are at 1 mol/L, and water is the pure liquid.", "stand_ins": "So it searched again, with a closed-shell element standing in for the centre, for the forms and outer waters of [Ce(H₂O)₈]³⁺, and for the forms and outer waters of [Ce(C₂H₃O₂)(H₂O)₇]²⁺. DFT relaxed both results with the real element, and the second was taken if it was clearly lower or a new form.", "energies": "Final energies are single points by PySCF, in the def2-TZVPD basis with density fitting, in SMD's continuum of water at 25 °C, with SMD18's radii for Br and I and at least 2 Å for each metal. Elements past Kr have def2's scalar-relativistic core potentials, and there is no other relativity, no spin–orbit coupling and no counterpoise correction. The second continuum is C-PCM, with 1.2 times the van der Waals radii (1.32 Å for H, and at least 2.4 Å for metals) and no surface tensions. The values in a vacuum are on the same structures. There most ions with two or more negative charges don't bind their last electrons, which only the basis holds in. Ce has def2-TZVP, with no diffuse functions. Open shells are unrestricted. Several fillings of the centre's open shell were tried where its levels lie close. ", "water": "With outer waters, a water molecule's chemical potential is the step from (H₂O)₁₂ to (H₂O)₁₃, by the means of about 16 searches of each. Without them, it's that of one molecule in the continuum, at 55.34 mol/L.", "properties": "Charges, spins and Wiberg's bond orders are of ωB97M-V's orbitals in SMD, in intrinsic atomic orbitals that are built on the free atoms' Hartree–Fock orbitals. The frontier levels are that calculation's too, where the lowest empty one is often a diffuse state, and the dipole is about the centre of mass.", "tests": "Of 464 species that were searched again with twice the starts, 13 came out over 14 kJ/mol lower with outer waters, which is 2.5 powers of ten in a constant, and 13 as much higher. The largest fall was 25 kJ/mol. Of 925 searches of outer waters on ions that had several, 1 ended over 25 kJ/mol above their middle one, or the lower of two. Such a stray is left out, but wouldn't be noticed in a complex with a ligand, which nearly always has only one. In 189 reactions with no outer waters, ωB97M-V/def2-QZVPPD was 2.9 kJ/mol from the main method on average (4.2% of their free energies' mean size). In 189 reactions with no outer waters, ωB97M-V by Psi4 was 0.9 kJ/mol from the main method on average (1.3% of their free energies' mean size).", "runs": "The runs below include those on rival forms, whose warnings needn't apply to the forms that are used."}, "results": [{"model": "with 12 outer waters", "equation": "[Ce(H₂O)₈]³⁺ + C₂H₃O₂⁻ ⇌ [Ce(C₂H₃O₂)(H₂O)₇]²⁺ + H₂O", "known_error": "Against 553 binding constants that were measured, or follow from measured constants, ωB97M-V's values with 12 outer waters were 2.5 powers of ten off on average (50% of their mean size), with a mean error of +1.8. The other methods' average misses were: PBE0-D3(BJ) 3.3, r²SCAN-D4 2.9, CCSD(T) 2.5 (on 131). Between like-charged cases that differ only in the ion or the ligand, the 2741 changes were off by 67% of their measured mean size, and 92% of the 1754 of a power of ten or more had the right sign. Within one oxidation state, the 2708 changes were off by 67% of their measured mean size, and 92% of the 1736 of a power of ten or more had the right sign. The check of ωB97M-V, whose marks were 2 powers of ten, 50% and 85%, was missed. For the 270 with a ligand that we class, like this one, as binding by one donor, the mean error was +0.3, with a standard deviation of 1.9. For the 51 with this case's charges, the mean error was +0.3, with a standard deviation of 2.1. For the 12 with this ion, the mean error was +1.8, with a standard deviation of 2.0. For the 17 with this ligand, the mean error was +0.6, with a standard deviation of 1.3.", "scatter": "Independent searches of one solute's outer waters scatter by about 6 kJ/mol, which here is a standard deviation of about 1.4 in the value.", "log₁₀ K of binding": {"ωB97M-V": 2.9, "PBE0-D3(BJ)": 1.6, "r²SCAN-D4": 3.0}, "agreement": "The 3 methods agree in sign, and span 1.4, or 48% of ωB97M-V's value. They share the structures and the model of the water, whose errors aren't in that spread."}, {"model": "with no outer waters", "equation": "[Ce(H₂O)₈]³⁺ + C₂H₃O₂⁻ ⇌ [Ce(C₂H₃O₂)(H₂O)₇]²⁺ + H₂O", "known_error": "Against 553 binding constants that were measured, or follow from measured constants, ωB97M-V's values with no outer waters were 9.3 powers of ten off on average (185% of their mean size), with a mean error of +9.3. The other methods' average misses were: PBE0-D3(BJ) 10.0, r²SCAN-D4 10.1, LC-ωPBE-D3(BJ) 10.4, CCSD(T) 9.1 (on 188). Between like-charged cases that differ only in the ion or the ligand, the 2741 changes were off by 121% of their measured mean size, and 93% of the 1754 of a power of ten or more had the right sign. Within one oxidation state, the 2708 changes were off by 120% of their measured mean size, and 93% of the 1736 of a power of ten or more had the right sign. The check of ωB97M-V, whose marks were 2 powers of ten, 50% and 85%, was missed. For the 270 with a ligand that we class, like this one, as binding by one donor, the mean error was +6.9, with a standard deviation of 5.1. For the 51 with this case's charges, the mean error was +10.5, with a standard deviation of 5.4. For the 12 with this ion, the mean error was +8.8, with a standard deviation of 4.4. For the 17 with this ligand, the mean error was +5.8, with a standard deviation of 2.4.", "log₁₀ K of binding": {"ωB97M-V": 7.8, "PBE0-D3(BJ)": 6.9, "r²SCAN-D4": 8.2, "LC-ωPBE-D3(BJ)": 6.9}, "agreement": "The 4 methods agree in sign, and span 1.3, or 17% of ωB97M-V's value. They share the structures and the model of the water, whose errors aren't in that spread.", "in_another_continuum": {"ωB97M-V in C-PCM": 16.6}}], "free_energy's_parts_kJ_per_mol": {"ωB97M-V energy in a vacuum": -1255.0, "ωB97M-V SMD solvation": 1185.5, "B3LYP-D4 nuclear motion, with spin and symmetry": 25.1, "total with no outer waters": -44.5, "ωB97M-V change to the model with outer waters": 27.8, "total with 12 outer waters": -16.6}, "species": [{"species": "[Ce(H₂O)₈]³⁺", "spin": "doublet", "spins_tried": ["doublet"], "ωB97M-V_⟨S²⟩": 0.75, "coordination_number": 8, "shape": "square antiprismatic", "bonds_to_the_centre": [{"donor": "H₂O", "B3LYP-D4_lengths_Å": [2.553, 2.557, 2.558, 2.562, 2.57, 2.571, 2.587, 2.587], "ωB97M-V_bond_orders": [0.32, 0.32, 0.32, 0.32, 0.31, 0.31, 0.3, 0.3]}], "ωB97M-V_charges_e": {"Ce": 1.59, "H₂O, on average": 0.18}, "ωB97M-V_spin_on_the_centre": 1.0, "most_positive_proton": {"on": "O", "ωB97M-V_charge_e": 0.432, "B3LYP-D4_bond_length_Å": 0.971}, "ωB97M-V_levels_eV": {"highest filled": -9.406, "lowest empty": 0.148}, "ωB97M-V_dipole_D": 0.64, "ωB97M-V_SMD_solvation_energy_kJ_per_mol": -1853.2, "B3LYP-D4_zero_point_energy_kJ_per_mol": 493.0, "symmetry_number": 8, "searched": {"relaxations by the learned potential": 528, "constitutions ranked by DFT": 22, "forms that DFT began to relax": 13}, "other_forms": [{"form": "[Ce(H₂O)₉]³⁺", "spin": "doublet", "shape": "tricapped trigonal prismatic", "donors": {"H₂O": 9}, "free_energy_above_it_with_no_outer_waters_kJ_per_mol": {"ωB97M-V": -2.5, "PBE0-D3(BJ)": 3.0, "r²SCAN-D4": -5.6, "LC-ωPBE-D3(BJ)": 4.5}}, {"form": "[Ce(H₂O)₇]³⁺", "spin": "doublet", "shape": "capped octahedral", "donors": {"H₂O": 7}, "free_energy_above_it_with_no_outer_waters_kJ_per_mol": {"ωB97M-V": 10.2, "PBE0-D3(BJ)": 6.1, "r²SCAN-D4": 14.4, "LC-ωPBE-D3(BJ)": 4.2}}], "forms_compared_with_outer_waters": {"about": "Each is from its own search, and as DFT left it. ", "forms": [{"form": "[Ce(H₂O)₈]³⁺", "spin": "doublet", "shape": "square antiprismatic", "donors": {"H₂O": 8}}, {"form": "[Ce(H₂O)₉]³⁺", "spin": "doublet", "shape": "capped square antiprismatic", "donors": {"H₂O": 9}}]}, "its_clusters_with_outer_waters": [{"hydrogen_bonds_given_to_the_outer_waters": 15, "hydrogen_bonds_taken_from_them": 6, "ωB97M-V_charge_on_them_e": 0.63, "B3LYP-D4_bonds_to_the_centre_Å": {"H₂O": [2.527, 2.54, 2.597, 2.598, 2.6, 2.601, 2.615, 2.618]}, "ωB97M-V_chemical_potential_less_that_with_no_outer_waters_kJ_per_mol": -4.1}, {"hydrogen_bonds_given_to_the_outer_waters": 15, "hydrogen_bonds_taken_from_them": 2, "ωB97M-V_charge_on_them_e": 0.85, "B3LYP-D4_bonds_to_the_centre_Å": {"H₂O": [2.527, 2.531, 2.538, 2.554, 2.568, 2.568, 2.625, 2.665]}, "ωB97M-V_chemical_potential_less_that_with_no_outer_waters_kJ_per_mol": -20.2}]}, {"species": "C₂H₃O₂⁻", "spin": "singlet", "ωB97M-V_most_negative_donor's_charge_e": -0.8, "ωB97M-V_levels_eV": {"highest filled": -9.431, "lowest empty": 1.207}, "ωB97M-V_dipole_D": 5.56, "ωB97M-V_SMD_solvation_energy_kJ_per_mol": -301.2, "B3LYP-D4_zero_point_energy_kJ_per_mol": 126.5, "symmetry_number": 1, "searched": {"relaxations by the learned potential": 132, "constitutions ranked by DFT": 1, "forms that DFT began to relax": 1}, "its_clusters_with_outer_waters": [{"hydrogen_bonds_given_to_the_outer_waters": 0, "hydrogen_bonds_taken_from_them": 5, "ωB97M-V_charge_on_them_e": -0.38, "ωB97M-V_chemical_potential_less_that_with_no_outer_waters_kJ_per_mol": -10.3}, {"hydrogen_bonds_given_to_the_outer_waters": 0, "hydrogen_bonds_taken_from_them": 6, "ωB97M-V_charge_on_them_e": -0.39, "ωB97M-V_chemical_potential_less_that_with_no_outer_waters_kJ_per_mol": -15.6}, {"hydrogen_bonds_given_to_the_outer_waters": 0, "hydrogen_bonds_taken_from_them": 5, "ωB97M-V_charge_on_them_e": -0.39, "ωB97M-V_chemical_potential_less_that_with_no_outer_waters_kJ_per_mol": -14.6}]}, {"species": "[Ce(C₂H₃O₂)(H₂O)₇]²⁺", "spin": "doublet", "spins_tried": ["doublet"], "ωB97M-V_⟨S²⟩": 0.75, "coordination_number": 9, "shape": "tricapped trigonal prismatic", "bonds_to_the_centre": [{"donor": "carboxyl O of C₂H₃O₂", "B3LYP-D4_lengths_Å": [2.533, 2.566], "ωB97M-V_bond_orders": [0.35, 0.32]}, {"donor": "H₂O", "B3LYP-D4_lengths_Å": [2.593, 2.604, 2.608, 2.611, 2.612, 2.616, 2.65], "ωB97M-V_bond_orders": [0.29, 0.29, 0.29, 0.28, 0.29, 0.28, 0.27]}], "ωB97M-V_charges_e": {"Ce": 1.47, "C₂H₃O₂": -0.59, "H₂O, on average": 0.16}, "ωB97M-V_spin_on_the_centre": 1.01, "most_positive_proton": {"on": "O", "ωB97M-V_charge_e": 0.428, "B3LYP-D4_bond_length_Å": 0.971}, "ωB97M-V_levels_eV": {"highest filled": -9.016, "lowest empty": 0.239}, "ωB97M-V_dipole_D": 15.47, "ωB97M-V_SMD_solvation_energy_kJ_per_mol": -938.1, "B3LYP-D4_zero_point_energy_kJ_per_mol": 566.8, "symmetry_number": 0.5, "searched": {"relaxations by the learned potential": 960, "constitutions ranked by DFT": 105, "forms that DFT began to relax": 27}, "other_forms": [{"form": "[Ce(C₂H₃O₂)(H₂O)₈]²⁺", "spin": "doublet", "shape": "capped square antiprismatic", "donors": {"carboxyl O of C₂H₃O₂": 1, "H₂O": 8}, "free_energy_above_it_with_no_outer_waters_kJ_per_mol": {"ωB97M-V": 4.5, "PBE0-D3(BJ)": 3.6, "r²SCAN-D4": -1.5, "LC-ωPBE-D3(BJ)": 8.7}}, {"form": "[Ce(C₂H₃O₂)(H₂O)₇]²⁺", "spin": "doublet", "shape": "dodecahedral", "donors": {"carboxyl O of C₂H₃O₂": 1, "H₂O": 7}, "free_energy_above_it_with_no_outer_waters_kJ_per_mol": {"ωB97M-V": 3.1, "PBE0-D3(BJ)": -3.6, "r²SCAN-D4": 1.2, "LC-ωPBE-D3(BJ)": 0.1}}], "B3LYP-D4_harmonic_wavenumbers_cm⁻¹": "43 46 48 55 70 77 79 82 92 102 103 106 110 115 120 121 125 131 140 146 150 151 158 180 192 194 205 214 229 232 240 258 267 294 302 307 308 312 330 377 401 405 406 408 420 471 481 614 681 952 1014 1048 1346 1396 1421 1485 1521 1561 1565 1571 1572 1573 1573 1576 3042 3127 3164 3755 3756 3756 3758 3758 3760 3761 3834 3835 3835 3837 3838 3840 3840", "B3LYP-D4_atoms_Å": "Ce 0.000 0.000 0.000; O 1.874 0.724 -1.542; C 2.669 -0.213 -1.208; C 4.057 -0.267 -1.791; O 2.299 -1.081 -0.358; H 4.448 -1.292 -1.780; H 4.070 0.142 -2.810; H 4.714 0.360 -1.164; O -0.094 2.608 0.083; O 1.655 0.865 1.820; O 0.155 -2.096 1.519; O -1.575 0.979 -1.828; O -0.176 -1.807 -1.878; O -2.330 -1.263 0.025; O -1.429 0.688 2.081; H 0.469 2.968 0.788; H -0.969 3.002 0.230; H 1.297 0.934 2.719; H 2.436 0.293 1.897; H 1.065 -2.388 1.691; H -0.251 -2.000 2.395; H -1.185 1.695 -2.355; H -1.886 0.327 -2.476; H 0.555 -2.445 -1.873; H -0.986 -2.339 -1.844; H -2.294 -2.092 0.528; H -3.036 -0.746 0.443; H -1.046 1.344 2.685; H -1.750 -0.029 2.650", "forms_compared_with_outer_waters": {"about": "Each is from its own search, and as DFT left it. Their free energies are by ωB97M-V and the learned potential's vibrations, and are unsure by about 10 kJ/mol. ", "forms": [{"form": "[Ce(C₂H₃O₂)(H₂O)₇]²⁺", "spin": "doublet", "shape": "capped square antiprismatic", "donors": {"carboxyl O of C₂H₃O₂": 2, "H₂O": 7}, "free_energy_kJ_per_mol": 0}, {"form": "[Ce(C₂H₃O₂)(H₂O)₈]²⁺", "spin": "doublet", "shape": "capped square antiprismatic", "donors": {"carboxyl O of C₂H₃O₂": 1, "H₂O": 8}, "free_energy_kJ_per_mol": 7}]}, "its_clusters_with_outer_waters": [{"hydrogen_bonds_given_to_the_outer_waters": 12, "hydrogen_bonds_taken_from_them": 5, "ωB97M-V_charge_on_them_e": 0.44, "B3LYP-D4_bonds_to_the_centre_Å": {"carboxyl O of C₂H₃O₂": [2.586, 2.598], "H₂O": [2.575, 2.593, 2.605, 2.612, 2.616, 2.682, 2.696]}, "ωB97M-V_chemical_potential_less_that_with_no_outer_waters_kJ_per_mol": -6.8}], "the_first_cluster's_B3LYP-D4_atoms_Å": "Ce 0.000 0.000 0.000; O 1.360 0.529 -2.135; C 2.463 0.096 -1.689; C 3.703 0.119 -2.541; O 2.516 -0.394 -0.515; H 3.838 -0.886 -2.976; H 3.609 0.845 -3.359; H 4.588 0.340 -1.928; O 0.558 2.550 0.172; O 1.565 0.588 2.097; O -0.173 -1.833 1.970; O -1.492 1.146 -1.803; O 0.385 -2.314 -1.064; O -2.214 -1.262 -0.481; O -1.766 1.059 1.607; H 1.490 2.766 -0.115; H 0.513 2.821 1.102; H 0.998 0.983 2.802; H 1.881 -0.270 2.446; H 0.761 -2.089 2.108; H -0.462 -1.471 2.841; H -1.420 2.127 -1.765; H -2.451 0.976 -1.682; H 1.043 -2.887 -0.589; H -0.437 -2.826 -1.102; H -2.442 -1.981 0.149; H -3.011 -0.698 -0.569; H -1.289 1.407 2.396; H -2.395 0.387 1.967; O -3.458 2.885 0.467; H -3.998 3.351 1.122; H -2.842 2.305 0.981; O 4.601 -0.872 1.091; H 4.672 0.028 1.468; H 3.927 -0.742 0.375; O -1.433 3.881 -1.235; H -0.662 3.589 -0.700; H -2.199 3.718 -0.642; O -3.410 -0.828 2.769; H -3.312 -1.713 2.347; H -4.356 -0.700 2.932; O 3.104 3.061 -0.517; H 3.544 2.703 0.293; H 3.319 4.005 -0.530; O 3.990 1.828 1.767; H 4.233 2.376 2.528; H 3.095 1.458 1.975; O -4.126 0.664 -0.988; H -4.118 1.506 -0.473; H -4.900 0.697 -1.569; O -1.212 -0.871 4.372; H -1.234 -1.443 5.154; H -2.127 -0.870 4.001; O -0.263 1.589 3.841; H -0.591 0.772 4.289; H -0.221 2.289 4.508; O 2.237 -3.774 0.269; H 2.391 -3.289 1.110; H 1.932 -4.655 0.536; O 2.619 -2.066 2.469; H 3.439 -1.666 2.062; H 2.892 -2.437 3.321; O -2.515 -3.109 1.519; H -2.654 -4.067 1.533; H -1.567 -2.944 1.732"}], "run_times": ["a search by a learned potential (OrbMol-v2, with a cheap continuum), with single points by B3LYP-D4 in C-PCM water in PySCF, 4 runs (3 to 31 atoms): 18 to 925 s each on 8 vCPUs (AMD EPYC, Intel Xeon).", "relaxation of the likeliest forms by B3LYP-D4 in C-PCM water, in PySCF, 8 runs (26 to 32 atoms): 409 to 3,592 s each on 16 vCPUs (AMD EPYC, Intel Xeon).", "a search by a learned potential (OrbMol-v2, with a cheap continuum), with single points and forces by B3LYP-D4 in C-PCM water in PySCF, 3 runs (26 to 32 atoms): 680 to 3,769 s each on 8 vCPUs (AMD EPYC).", "a search by a learned potential (OrbMol-v2, with a cheap continuum and a closed-shell stand-in for the centre), with single points by B3LYP-D4 in C-PCM water in PySCF, 2 runs (28 to 35 atoms): 506 to 2,697 s each on 8 vCPUs (AMD EPYC).", "a search by a learned potential (OrbMol-v2, with a cheap continuum and a closed-shell stand-in for the centre), with single points and forces by B3LYP-D4 in C-PCM water in PySCF, 3 runs (28 to 35 atoms): 740 to 4,011 s each on 8 vCPUs (AMD EPYC, Intel Xeon).", "relaxation of the likeliest forms by B3LYP-D4 in C-PCM water, in PySCF (19 atoms): 372 s on 8 vCPUs (AMD EPYC).", "relaxation of the likeliest forms by B3LYP-D4 in C-PCM water, in PySCF, 2 runs (3 to 7 atoms): 17 to 29 s each on 4 vCPUs (AMD EPYC).", "vibrations by B3LYP-D4 in C-PCM water, in PySCF, 2 runs (3 to 7 atoms): 5 to 31 s each on 4 vCPUs (AMD EPYC).", "def2-TZVPD single points in PySCF, in four functionals in SMD water, and in ωB97M-V also in C-PCM and a vacuum, 6 runs (3 to 25 atoms): 11 to 1,381 s each on 4 vCPUs (AMD EPYC, Intel Xeon).", "def2-TZVPD single points in PySCF, in four functionals in SMD water, and in ωB97M-V also in C-PCM and a vacuum, 12 runs (26 to 32 atoms): 748 to 1,682 s each on 8 vCPUs (AMD EPYC, Intel Xeon).", "vibrations by B3LYP-D4 in C-PCM water, in PySCF, 5 runs (28 to 32 atoms): 928 to 1,776 s each on 32 vCPUs (AMD EPYC, Intel Xeon).", "vibrations by B3LYP-D4 in C-PCM water, in PySCF, 2 runs (22 to 25 atoms): 736 to 1,107 s each on 16 vCPUs (AMD EPYC).", "a search of outer waters by a learned potential (OrbMol-v2, with a cheap continuum), 9 runs (43 to 68 atoms): 577 to 1,991 s each on 32 vCPUs (AMD EPYC, Intel Xeon).", "relaxation with outer waters by B3LYP-D4 in C-PCM water, in PySCF, 12 runs (61 to 68 atoms): 1,302 to 2,666 s each on 32 vCPUs (AMD EPYC, Intel Xeon).", "a search of outer waters by a learned potential (OrbMol-v2, with a cheap continuum), with a closed-shell stand-in for the centre, 6 runs (61 to 68 atoms): 1,698 to 2,475 s each on 32 vCPUs (AMD EPYC).", "def2-TZVPD single points in PySCF, in three functionals in SMD water, 6 runs (61 to 68 atoms): 1,321 to 2,240 s each on 32 vCPUs (AMD EPYC, Intel Xeon).", "vibrations with outer waters by B3LYP-D4 in C-PCM water, in PySCF, 20 runs (43 to 65 atoms): 1,061 to 3,749 s each on 32 vCPUs (AMD EPYC, Intel Xeon).", "relaxation with outer waters by B3LYP-D4 in C-PCM water, in PySCF, 3 runs (43 atoms): 378 to 845 s each on 16 vCPUs (AMD EPYC).", "def2-TZVPD single points in PySCF, in three functionals in SMD water, 3 runs (43 atoms): 897 to 1,159 s each on 8 vCPUs (AMD EPYC)."]}